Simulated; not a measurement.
{"property": "core-level binding energies and their shifts (XPS)", "surface": "bare Mo(110)", "species": "HCl (hydrogen chloride), after a reaction on the surface. It is split into Cl (bonded to the surface's Mo) and H (bonded to the surface's Mo). Within the adsorbate 1 Cl–H bond opened.", "structure_from": "r²SCAN+rVV10 in our DFT code relaxed it, after a search with a learned potential. That search was for the whole adsorbate and met this product on the way, so other products may lie lower, and the barrier to it wasn't calculated. In that functional it lies at -3.11 eV from the clean slab and the free adsorbate.", "series": ["Core levels of the products of the adsorption of the hydrides of Si, P, S and Cl on bare Mo(110), changing the element", "Core levels of the products of the adsorption of the hydrogen halides on bare Mo(110), changing the halogen", "Core levels of the products of the adsorption of chlorinating gases on bare Mo(110), changing the gas", "Core levels of the products of the adsorption of HCl on the close-packed faces of bare metals, changing the metal", "Core levels of the products of the adsorption of HCl on the metals, nitrides and oxides that meet in selective deposition, changing the surface"], "slab": "The slab was cut from the bulk crystal, with 4 atomic layers. The lowest 2 are held at the bulk's places. Here its cell has 64 Mo, Cl and H in all, on 1.12 nm², which makes 0.89 of the added species per nm².", "definition": "A binding energy is the energy that takes one electron out of that atom's core shell, with the other electrons relaxed and the nuclei held, as in the main line of an X-ray photoelectron spectrum (XPS). It counts from the Fermi level. For a shift from a gas, the clean face's work function is added. A shift is this line less the other, so that a positive one is a higher binding energy. Its initial-state part is the change in the depth of the shell's Kohn–Sham level without a hole, and its final-state part is the rest, which is negative where the hole is better screened. Satellites, multiplets and vibrations are left out.", "method": "Plane-wave PAW DFT in VASP 6.6.1, in r²SCAN, RPBE and PBEsol, all on that one structure, with a cutoff of 450 eV, real-space projectors, Gaussian smearing of 0.15 eV, a Γ-centred 3×3 mesh, and the Coulomb kernel cut off across the vacuum. The PAW files are Mo_sv, Cl_GW and H. Each energy is the difference of two self-consistent total energies, with and without the hole (ΔSCF). The hole is spherical and has no spin, and the rest of the core is frozen. The runs have no spin. The electron goes to the Fermi level. Our own classical correction, for a charge and its mirror image with the calculated dipole, takes out the repulsion of the hole's periodic images. Charges are Bader's, from critic2, and count the hole's own. They're only a rough guide to a shift, since a hole makes its atom's basin swell, and the border between two atoms of one element moves easily. So a species' gain of Bader electrons overstates what the hole draws from the slab, most of all where its atom is bonded to the surface. A bond here is a distance within about 0.4 Å of the sum of two covalent radii.", "scale": "The calculation gives only differences, so each functional is made to match one measured line of each element, which no shift depends on: Cl 2p3/2 at 207.39 eV in HCl gas (as given by Beach, 1985); Mo 3d5/2 at 227.9 eV from the Fermi level in molybdenum (as given by the X-Ray Data Booklet).", "known_errors": "Our lab check was on faces of metals, clean and with atoms or small molecules. r²SCAN missed 19 measured shifts of the substrate's own top atoms by 0.07 eV on average, or 20% of their mean size (RPBE by 0.06 eV and PBEsol by 0.06 eV), and by 0.1 at most, and had the right sign in 15 of the 15 of 0.2 eV or more. It missed 34 binding energies by 0.20 eV on average, or 0.05% (RPBE by 0.26 eV and PBEsol by 0.27 eV), and by 0.7 at most. In a change of those from one species or surface to another it missed by 0.29 eV, or 23% of the changes' mean size. That met our own marks. On the molecules by which we chose the PAW files, r²SCAN's shifts differed on average from those of all-electron PySCF, whose whole core relaxes, by 0.09 eV for Cl (3%; 7 molecules; 0.03 eV in the final-state part alone) and 0.17 eV for Mo (3%; 4 molecules; 0.04 eV in the final-state part alone). In tests on Al, Cu or Ru, a line moved by 0.02 eV on average and 0.07 at most with the holes twice as far apart, at the same coverage (6 holes, in PBEsol); by 0.01 eV on average and 0.02 at most with a finer k-mesh (6 holes, in PBEsol); by 0.04 eV on average and 0.14 at most with a cutoff of 600 eV and exact projectors (6 holes, in r²SCAN). At the top of a tall species the holes' distance moved one by 0.11 eV. No thicker slab of a metal was tested. No shift of a surface species from a free molecule was checked against measurements, and such a one also has the error of the face's vacuum level. The lines are for this coverage, and include the field of the species in the other cells. In three PBEsol tests outside metals, a quarter of the coverage moved a line by 0.14 to 0.37 eV, or 14 to 27% of the species' change to the vacuum level. A line also depends on its structure: bonds 0.02 Å shorter moved one molecule's Hf 4f by 0.22 eV.", "substrate": {"about": "Its own lines are of a hole in a supercell of 64 atoms of the bulk crystal, at the slab's calculated lattice. The scales' crystals have lattices of their own, so even a pure metal's line can differ a little from the one that sets its scale.", "binding_energy_eV": {"Mo 3d5/2": {"r²SCAN": 227.9, "RPBE": 227.9, "PBEsol": 227.9}}, "clean_face's_work_function_eV": {"r²SCAN": 4.63, "RPBE": 4.45, "PBEsol": 4.74}, "work_function_with_the_species_in_r²SCAN_eV": 4.57}, "lines": [{"line": "Cl 2p3/2", "atom": "Cl1", "which_is": "Cl, bonded to 3 Mo of the surface", "atoms_like_it_with_itself": 1, "bond_lengths_ang": {"surface Mo": [2.5, 2.56, 2.57]}, "height_over_the_clean_face's_outermost_heavy_atom_ang": 1.9, "binding_energy_eV": {"r²SCAN": 199.38, "RPBE": 199.41, "PBEsol": 199.45}, "shifts": [{"from": "free HCl's Cl bonded to H", "eV": {"r²SCAN": -3.38, "RPBE": -3.53, "PBEsol": -3.2}, "initial-state_part_in_r²SCAN_eV": 0.97, "final-state_part_in_r²SCAN_eV": -4.35}], "in_r²SCAN": {"bader_charge_without_and_with_the_hole_e": [-0.64, -0.12], "species'_gain_of_bader_electrons_with_the_hole": 0.48, "correction_for_the_hole's_images_already_included_eV": -0.01}}, {"line": "Mo 3d5/2", "atom": "Mo2", "which_is": "surface Mo bonded to 10 Mo, and to Cl of the species", "atoms_like_it_with_itself": 3, "bond_lengths_ang": {"Mo": "2.66 to 3.15", "species Cl": [2.56]}, "height_over_the_clean_face's_outermost_heavy_atom_ang": 0.0, "binding_energy_eV": {"r²SCAN": 227.74, "RPBE": 227.72, "PBEsol": 227.73}, "shifts": [{"from": "the substrate's own line", "eV": {"r²SCAN": -0.15, "RPBE": -0.17, "PBEsol": -0.16}, "initial-state_part_in_r²SCAN_eV": 0.01, "final-state_part_in_r²SCAN_eV": -0.16}], "in_r²SCAN": {"bader_charge_without_and_with_the_hole_e": [0.11, -0.31], "correction_for_the_hole's_images_already_included_eV": 0.0}}, {"line": "Mo 3d5/2", "atom": "Mo3", "which_is": "surface Mo bonded to H and 10 Mo", "atoms_like_it_with_itself": 3, "bond_lengths_ang": {"H": [2.04], "Mo": "2.64 to 3.15"}, "height_over_the_clean_face's_outermost_heavy_atom_ang": 0.0, "binding_energy_eV": {"r²SCAN": 227.75, "RPBE": 227.72, "PBEsol": 227.72}, "shifts": [{"from": "the substrate's own line", "eV": {"r²SCAN": -0.15, "RPBE": -0.17, "PBEsol": -0.17}, "initial-state_part_in_r²SCAN_eV": -0.01, "final-state_part_in_r²SCAN_eV": -0.14}], "in_r²SCAN": {"bader_charge_without_and_with_the_hole_e": [0.08, -0.35], "range_of_the_like_atoms'_initial-state_shifts_from_this_one_eV": [-0.05, 0.03], "correction_for_the_hole's_images_already_included_eV": 0.0}}], "agreement_of_the_functionals": {"shifts_whose_sign_they_agree_on": 3, "shifts_whose_sign_they_disagree_on": 0, "their_mean_span": "0.12 eV, or 10% of the shifts' mean size"}, "clean_face's_top_atoms'_binding_energies_in_r²SCAN_eV": ["Mo bonded to 10 Mo, 0.0 Å deep: 227.71", "Mo bonded to 14 Mo, 2.1 Å deep: 228.03"], "structure": {"about": "In Å, with z along the outward normal. The atoms with lines are numbered, and the rest of the species and the slab's nearest atoms follow.", "cell_ang": [[10.891, 0.0, 0.0], [-3.63, 10.268, 0.0], [0.0, 0.0, 19.0]], "atoms": ["Cl1 0.00 0.00 0.00", "Mo2 -1.49 -0.84 -1.90", "Mo3 -0.54 4.22 -1.92", "H -2.02 3.36 -0.80", "Mo 1.33 -0.94 -1.89", "Mo 0.36 1.69 -1.91", "Mo -1.46 2.97 -4.07", "Mo -0.55 0.40 -4.06", "Mo -4.16 -0.87 -1.94", "Mo 0.36 5.54 -4.08", "Mo 2.16 4.24 -1.94", "Mo -2.39 -2.17 -4.09", "Mo -2.43 1.73 -1.92", "Mo -3.30 4.27 -1.92", "Mo -0.56 -3.46 -1.95", "Mo -1.48 6.83 -1.94", "Mo -3.28 0.39 -4.08", "Mo 1.26 2.99 -4.09", "Mo -2.37 5.54 -4.08", "Mo 0.34 -2.16 -4.06", "Mo 1.25 6.81 -1.95", "Mo -3.28 -3.44 -1.94"]}, "run_times": ["the ground state of a slab in VASP, in PBEsol and then RPBE and then r²SCAN (66 atoms): 2,028 s on 16 vCPUs (Intel Xeon).", "a core hole of a slab in VASP, in PBEsol and then RPBE and then r²SCAN, 3 runs (66 atoms): 2,292 to 2,871 s each on 16 vCPUs (AMD EPYC)."]}